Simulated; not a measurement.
{"material": "amorphous SiO₂/largely crystalline HfO₂ with an oxide layer of 75% Gd and 25% Th", "family": "dipole layers between amorphous silica and largely crystalline hafnia", "design": {"dopant": "Gd", "codopant": "Th", "share": 25}, "added_cations_1e14_per_cm2": {"Gd": 5.44, "Th": 1.81}, "method": "Learned potentials made this structure. NEP89 quenched the two films, and PET-MAD relaxed them, and then, with every mass set to 25 u, melted the middle of the stack at 5000 K, held it at 3200 K for 4.5 ps, cooled it to 1400 K in 9 ps and then to 100 K, and relaxed it. r²SCAN in VASP at 420 eV (PAW, Γ point, dipole correction) then relaxed it for up to 12 steps, towards 0.12 eV/Å. Atoms tagged 0 stayed where the potentials put them, and those tagged 2 moved as one body. A threshold shift is the vacuum step of a blank, which is the same stack with a layer of HfO₂, less this stack's. The learned potential is poor for open 4f shells, so it melted Y in place of Gd, and only the DFT relaxation tells the two apart. There Gd is trivalent, with its 4f electrons held in the core, so their levels are left out of the gap. Our DFT code has no PAW file of Eu, Gd or Yb with 4f in the core, so VASP calculated these cells. The undoped ones are our DFT code's.", "check_against_measurements": "This method missed its check: for six elements, differences between mean shifts were 0.32 V off, where 0.25 was allowed and predicting no change gives 0.44. That supports a large change's direction, and not its size. The other quantities are unchecked. Measured with Gd alone, in other stacks: about −0.35 V from a cap of unknown dose, though +0.11 V without the gate's silicon overlayer (Caraveo-Frescas et al., Applied Physics Letters, 2012). No measured shift was compared for Th.", "limits": "There is no silicon channel, gate metal or fixed charge, and the layer was put at the interface by hand. The potentials have no explicit long-range electrostatics. PET-MAD's energies favour large dipoles more than r²SCAN's do, so it probably exaggerates differences between layers. The slab's free faces can set its gap. The melt's height is fixed by an assumed volume for each oxide, which the added thickness mostly repeats.", "note": "This is one small glass. Its step scatters from glass to glass by 0.6 to 1.2 V, depending on the layer, so only the mean of many is a prediction. A state's shares are of its weight inside VASP's PAW spheres, and another division would give other shares.", "zero_of_the_shifts": "The blank only adds HfO₂ to HfO₂, which should shift nothing, yet its vacuum step lies 0.26 ± 0.05 V from that of the stack with no layer, for an unknown cause. So the zero of these shifts is unsure by about that much, and those from the blank were mostly more negative than the measured ones.", "threshold_shift_of_all_cells_V": {"mean": -0.355, "standard_error": 0.073, "cells": 128, "mean_from_the_stack_with_no_layer": -0.09}, "r2SCAN": {"vacuum_step_hafnia_less_silica_eV": -1.116, "slab_gap_eV": 3.985, "highest_filled_state_shares": {"O": 0.79, "Si": 0.0, "Hf": 0.03, "Gd": 0.03, "Th": 0.15}, "lowest_empty_state_shares": {"O": 0.14, "Si": 0.0, "Hf": 0.85, "Gd": 0.0, "Th": 0.0}, "threshold_shift_V": 0.342, "largest_force_left_eV_per_angstrom": 0.712, "dopants": {"Gd": {"effective_coordination_number": 5.08, "oxygen_bond_angstrom": 2.3, "share_of_its_oxygens_on_Si": 0.43, "share_of_its_oxygens_on_Hf": 0.38}, "Th": {"effective_coordination_number": 5.76, "oxygen_bond_angstrom": 2.343, "share_of_its_oxygens_on_Si": 0.08, "share_of_its_oxygens_on_Hf": 0.67}}, "Si_O_Si_bridges": 43, "oxygens_on_one_Si": 10, "O_O_bonds": 0}, "structure_from_the_learned_potentials": {"cell_angstrom": [10.5, 10.5, 30.0], "elements": "O O O O O O Si O O O O Si O Si O O O O O O Si Si O O O Si O O Si Si O O Si O O O Si Si O O O Si O Si O Si O O O O O Si Si Si O O Si Si O Si O Si O Si O O O Si O O O Si O O O Hf O O O Hf Hf Hf O O O Hf Hf O O O O O O O O O O O Hf O O Hf O Hf O Hf O O Hf Hf O O Hf O O Hf Hf Hf O O O O O Hf Hf Hf O O O O O O Hf O O O Hf Hf O O Hf Hf O O O Gd O O O Gd Gd O O O O Gd Gd O O O O Gd Th O Th", "tags": "100011010110110101000100011010111101001101001011100110001101101100100010121122221211212212122221111112212112212121122112222121111212211211122212111111111111111111111", "positions_angstrom": [[0.934, 3.307, 14.027], [0.661, 9.747, 8.434], [6.392, 0.08, 6.169], [7.056, 6.276, 8.059], [2.466, 1.582, 12.506], [6.799, 4.317, 10.072], [3.548, 4.322, 8.681], [5.817, 0.224, 10.821], [1.014, 5.761, 5.811], [2.396, 8.343, 9.945], [9.06, 0.158, 11.517], [2.032, 4.522, 6.11], [9.191, 8.361, 12.859], [6.204, 9.325, 10.169], [0.21, 8.219, 6.316], [8.789, 1.968, 9.675], [8.786, 9.761, 7.159], [3.422, 5.366, 9.886], [6.623, 9.384, 8.583], [3.448, 2.837, 9.328], [7.683, 5.137, 8.99], [8.879, 7.896, 14.379], [4.848, 4.446, 7.712], [6.923, 8.059, 6.234], [3.56, 4.6, 5.458], [10.173, 6.664, 9.793], [2.198, 4.183, 11.918], [0.083, 6.417, 8.222], [1.769, 9.778, 9.561], [8.781, 2.547, 8.183], [7.464, 8.656, 10.93], [3.096, 6.833, 11.906], [3.508, 8.221, 11.139], [7.576, 9.871, 17.276], [0.452, 0.403, 6.056], [0.105, 2.382, 11.653], [10.4, 6.648, 6.612], [6.131, 1.59, 6.736], [0.872, 5.993, 10.657], [7.026, 5.08, 12.704], [1.228, 3.154, 5.661], [1.371, 2.919, 12.536], [7.602, 1.926, 7.296], [0.953, 1.858, 6.622], [9.948, 8.203, 10.351], [5.069, 4.354, 6.105], [8.781, 5.878, 9.974], [4.973, 8.263, 10.5], [8.052, 2.726, 12.003], [2.431, 1.623, 7.232], [10.278, 2.245, 7.676], [1.92, 0.018, 12.293], [9.131, 1.772, 11.238], [3.51, 1.493, 8.424], [5.62, 2.829, 5.784], [5.017, 1.381, 7.89], [8.953, 9.013, 11.403], [6.827, 3.857, 11.679], [8.871, 6.285, 6.126], [2.366, 5.578, 11.106], [1.138, 10.425, 10.896], [7.275, 6.494, 6.467], [10.329, 10.437, 17.154], [8.828, 10.483, 16.414], [2.263, 4.556, 7.722], [8.531, 4.134, 8.051], [5.456, 3.089, 11.961], [10.399, 9.663, 6.988], [6.222, 5.468, 5.712], [3.064, 0.186, 9.233], [2.112, 1.032, 15.782], [7.186, 9.444, 7.048], [1.023, 10.04, 13.493], [4.011, 10.228, 24.53], [7.455, 4.311, 15.566], [9.266, 7.714, 20.432], [9.247, 2.581, 22.528], [7.507, 7.788, 24.484], [7.513, 10.23, 24.532], [5.758, 3.829, 24.112], [5.696, 2.809, 20.397], [7.509, 1.17, 23.007], [7.306, 7.693, 14.697], [6.044, 1.598, 18.771], [4.008, 2.535, 24.479], [0.623, 0.296, 19.128], [4.013, 6.415, 23.006], [9.26, 0.051, 22.718], [4.37, 2.053, 16.944], [4.007, 4.978, 24.538], [2.041, 1.651, 18.706], [2.253, 2.575, 22.527], [0.513, 4.975, 24.542], [9.255, 7.829, 22.526], [5.762, 0.052, 22.715], [7.432, 1.386, 20.931], [8.973, 3.983, 18.689], [7.487, 3.907, 20.712], [2.323, 2.853, 20.355], [5.858, 6.724, 18.834], [0.472, 3.83, 20.357], [5.762, 9.08, 24.104], [5.756, 2.578, 22.524], [4.104, 5.425, 19.009], [7.508, 4.98, 24.542], [9.208, 2.733, 20.371], [5.469, 9.673, 19.618], [0.503, 2.533, 24.482], [9.257, 3.83, 24.116], [5.887, 7.951, 20.4], [5.761, 5.299, 22.722], [4.0, 1.517, 20.742], [7.51, 6.418, 23.012], [3.997, 6.978, 20.739], [9.034, 6.63, 18.764], [2.264, 9.077, 24.105], [0.514, 6.412, 23.01], [7.319, 0.167, 19.256], [4.432, 9.186, 17.092], [2.269, 7.824, 22.52], [7.502, 2.536, 24.485], [4.017, 7.786, 24.478], [9.261, 5.303, 22.73], [2.115, 7.976, 20.329], [4.01, 1.166, 23.004], [3.464, 7.524, 16.605], [0.558, 6.628, 20.823], [0.174, 9.041, 20.051], [0.555, 1.36, 20.878], [0.518, 7.783, 24.476], [7.759, 9.022, 20.353], [2.261, 5.297, 22.72], [9.261, 9.081, 24.11], [2.432, 9.656, 19.358], [7.488, 6.541, 20.893], [0.511, 10.224, 24.535], [7.454, 5.255, 19.21], [1.039, 9.98, 15.462], [2.498, 4.134, 18.654], [2.258, 0.049, 22.716], [0.509, 1.165, 23.009], [2.259, 3.828, 24.112], [2.412, 6.897, 18.657], [5.762, 7.827, 22.52], [9.31, 9.329, 15.254], [6.25, 2.414, 15.832], [0.597, 4.395, 16.518], [4.665, 7.451, 15.047], [4.017, 4.089, 20.635], [9.574, 4.443, 14.95], [5.939, 9.227, 15.492], [4.659, 3.739, 14.874], [3.3, 9.585, 12.128], [3.883, 5.551, 16.967], [9.692, 6.575, 14.773], [4.909, 1.181, 12.469], [4.028, 0.458, 18.458], [5.709, 0.621, 14.45], [5.77, 4.201, 18.784], [8.384, 1.388, 15.828], [9.179, 1.124, 19.091], [5.982, 5.576, 14.516], [0.462, 5.244, 18.518], [1.794, 8.275, 15.95], [2.791, 3.233, 16.087]]}, "structure_after_r2SCAN": {"cell_angstrom": [10.5, 10.5, 30.0], "elements": "O O O O O O Si O O O O Si O Si O O O O O O Si Si O O O Si O O Si Si O O Si O O O Si Si O O O Si O Si O Si O O O O O Si Si Si O O Si Si O Si O Si O Si O O O Si O O O Si O O O Hf O O O Hf Hf Hf O O O Hf Hf O O O O O O O O O O O Hf O O Hf O Hf O Hf O O Hf Hf O O Hf O O Hf Hf Hf O O O O O Hf Hf Hf O O O O O O Hf O O O Hf Hf O O Hf Hf O O O Gd O O O Gd Gd O O O O Gd Gd O O O O Gd Th O Th", "tags": "100011010110110101000100011010111101001101001011100110001101101100100010121122221211212212122221111112212112212121122112222121111212211211122212111111111111111111111", "positions_angstrom": [[0.836, 3.208, 13.847], [0.661, 9.747, 8.434], [6.392, 0.08, 6.169], [7.056, 6.276, 8.059], [2.425, 1.493, 12.482], [6.858, 4.284, 10.116], [3.548, 4.322, 8.681], [5.693, 0.266, 10.851], [1.014, 5.761, 5.811], [2.395, 8.306, 9.907], [9.106, 0.043, 11.483], [2.032, 4.522, 6.11], [9.198, 8.091, 12.701], [6.147, 9.379, 10.177], [0.21, 8.219, 6.316], [8.785, 1.905, 9.636], [8.786, 9.761, 7.159], [3.429, 5.391, 9.86], [6.623, 9.384, 8.583], [3.448, 2.837, 9.328], [7.683, 5.137, 8.99], [8.622, 7.639, 14.156], [4.848, 4.446, 7.712], [6.923, 8.059, 6.234], [3.56, 4.6, 5.458], [10.167, 6.639, 9.779], [2.217, 4.073, 11.782], [0.083, 6.417, 8.222], [1.783, 9.754, 9.537], [8.781, 2.547, 8.183], [7.397, 8.691, 10.935], [3.058, 6.779, 11.891], [3.479, 8.176, 11.129], [7.254, 9.477, 17.007], [0.452, 0.403, 6.056], [0.114, 2.312, 11.5], [10.4, 6.648, 6.612], [6.131, 1.59, 6.736], [0.836, 5.94, 10.661], [7.619, 4.886, 12.81], [1.228, 3.154, 5.661], [1.357, 2.83, 12.4], [7.602, 1.926, 7.296], [0.953, 1.858, 6.622], [9.916, 8.185, 10.245], [5.069, 4.354, 6.105], [8.774, 5.864, 9.977], [4.945, 8.267, 10.497], [8.058, 2.503, 11.972], [2.431, 1.623, 7.232], [10.278, 2.245, 7.676], [1.873, -0.08, 12.284], [9.167, 1.623, 11.165], [3.51, 1.493, 8.424], [5.62, 2.829, 5.784], [5.017, 1.381, 7.89], [8.927, 8.911, 11.347], [7.061, 3.823, 11.706], [8.871, 6.285, 6.126], [2.342, 5.54, 11.068], [1.141, 10.385, 10.862], [7.275, 6.494, 6.467], [10.009, 10.028, 16.956], [8.514, 10.172, 16.206], [2.263, 4.556, 7.722], [8.531, 4.134, 8.051], [5.59, 3.394, 12.238], [10.399, 9.663, 6.988], [6.222, 5.468, 5.712], [3.064, 0.186, 9.233], [1.888, 0.496, 15.811], [7.186, 9.444, 7.048], [0.863, 9.976, 13.398], [3.563, 9.788, 24.194], [7.032, 4.022, 15.461], [8.817, 7.265, 20.118], [8.799, 2.141, 22.192], [7.059, 7.348, 24.148], [7.065, 9.79, 24.196], [5.31, 3.389, 23.776], [5.269, 2.338, 20.051], [7.062, 0.73, 22.671], [7.035, 7.462, 14.283], [5.709, 1.156, 18.391], [3.561, 2.095, 24.143], [0.203, -0.156, 18.904], [3.565, 5.975, 22.67], [8.812, -0.389, 22.382], [3.881, 1.906, 16.93], [3.56, 4.538, 24.202], [1.558, 1.228, 18.458], [1.805, 2.135, 22.191], [0.065, 4.535, 24.206], [8.807, 7.389, 22.19], [5.314, -0.388, 22.379], [6.965, 0.938, 20.612], [8.518, 3.528, 18.402], [7.023, 3.458, 20.392], [1.889, 2.414, 20.05], [5.399, 6.275, 18.527], [0.02, 3.363, 20.067], [5.315, 8.64, 23.768], [5.308, 2.138, 22.188], [3.671, 4.962, 18.709], [7.06, 4.54, 24.206], [8.757, 2.291, 20.061], [5.058, 9.239, 19.302], [0.055, 2.093, 24.146], [8.809, 3.39, 23.78], [5.445, 7.513, 20.079], [5.314, 4.859, 22.386], [3.58, 1.082, 20.415], [7.062, 5.978, 22.676], [3.558, 6.518, 20.436], [8.575, 6.18, 18.467], [1.816, 8.637, 23.769], [0.066, 5.972, 22.673], [6.907, -0.303, 18.972], [4.056, 8.687, 16.787], [1.821, 7.384, 22.184], [7.055, 2.096, 24.149], [3.569, 7.346, 24.142], [8.814, 4.863, 22.394], [1.676, 7.507, 20.007], [3.562, 0.726, 22.668], [3.148, 7.022, 16.265], [0.107, 6.179, 20.504], [-0.262, 8.544, 19.694], [0.098, 0.908, 20.602], [0.071, 7.343, 24.14], [7.32, 8.555, 20.039], [1.814, 4.857, 22.383], [8.813, 8.641, 23.774], [2.002, 9.23, 19.151], [7.034, 6.094, 20.573], [0.063, 9.784, 24.199], [7.012, 4.81, 18.897], [0.742, 9.571, 15.31], [2.034, 3.729, 18.406], [1.81, -0.391, 22.38], [0.061, 0.725, 22.673], [1.811, 3.388, 23.776], [2.021, 6.471, 18.334], [5.315, 7.387, 22.184], [9.012, 9.092, 15.001], [5.921, 2.116, 16.022], [0.171, 4.022, 16.254], [4.387, 6.929, 14.766], [3.621, 3.633, 20.304], [9.112, 4.24, 14.603], [5.636, 8.844, 15.222], [4.321, 3.167, 14.582], [3.233, 9.476, 12.17], [3.445, 5.038, 16.66], [9.408, 6.365, 14.723], [4.878, 1.358, 12.62], [3.55, 0.01, 18.08], [5.473, 0.406, 14.454], [5.359, 3.742, 18.44], [8.098, 1.128, 15.752], [8.752, 0.662, 18.838], [5.623, 5.031, 14.132], [0.003, 4.799, 18.241], [1.524, 7.836, 15.58], [2.367, 2.879, 15.847]]}, "run_times": ["melt and quench of 2 cells with the learned potential PET-MAD, 64 runs (165 atoms): 2,091 to 6,829 s each on 4 vCPUs (AMD EPYC, Intel Xeon).", "r²SCAN relaxation in VASP, 128 runs (165 atoms): 1,042 to 4,880 s each on 16 vCPUs (AMD EPYC, Intel Xeon).", "HSE06 single point in VASP, 4 runs (165 atoms): 1,781 to 2,546 s each on 16 vCPUs (AMD EPYC)."]}